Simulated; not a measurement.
{"formula": "SrMoSiO5", "space_group": "C2/c", "property": "altermagnetism and spin splitting", "method": {"name": "r²SCAN+U (U = 2.7 eV on Mo)", "program": "dft", "known_error": "Its classing of a given order agreed with a second analysis for all 137 antiferromagnets in our tests, so it is as sure as the calculated order and structure."}, "notes": ["The remaining notes are on the crystal's structure and ground state.", "The gap in r²SCAN+U may be too narrow, but a U on Mo or W can also open a gap in a crystal that is really a metal.", "r²SCAN+U can choose the wrong magnetic order, or give one to a crystal that really has none."], "values": {"is_altermagnet": false, "largest_spin_moment_within_a_sphere_μB": 1.07, "best_other_order_less_best_altermagnet_meV_per_magnetic_atom": -107}, "structure": {"cell": {"a": 6.795, "b": 9.088, "c": 7.295, "beta": 114.25}, "sites": [["Sr", "4e", 0, 0.3338, 0.25], ["Mo", "4a", 0, 0, 0], ["Si", "4e", 0, 0.6852, 0.25], ["O", "4e", 0, 0.0629, 0.25], ["O", "8f", 0.0975, 0.2145, 0.6197], ["O", "8f", 0.1838, 0.4258, 0.9045]], "relaxed_in": "r²SCAN+U (U = 2.7 eV on Mo)", "starting_structure": "a calculated one from the Alexandria database"}, "ground_state": {"method": "r²SCAN+U", "program": "dft", "energy_above_hull_meV_per_atom": 2, "magnetic_order": "antiferromagnetic"}, "notes_on_the_results": {"notes": ["In the calculated order, spins are parallel out to 3.65 Å, and opposed in all of the Mo–Mo pairs at 5.67 Å and in all at 5.94 Å. The real crystal's pattern can be another.", "It isn't an altermagnet, since a translation takes one spin's atoms to the other's, which makes the two spins' bands the same at every k-point. Of the orders that were searched, the best altermagnet lies 107 meV per Mo higher. That compares the best order of each sort on the structure and k-points of the search's rougher runs, and so leaves out what each gains by relaxing."]}}